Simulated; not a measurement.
{"formula": "ScGaSi", "space_group": "C2/m", "property": "Bader charges", "method": {"name": "r²SCAN, with Bader's analysis of the density", "program": "our DFT code", "known_error": "In our tests on over 100 crystals, our DFT code's and VASP's mean charges of an element differed by 0.01 e in the median, and by about 0.3 e at most, in perchlorates, where our DFT code's match a calculation with all the electrons."}, "notes": ["A Bader charge is not an oxidation state: in a salt it's usually smaller, and in an alloy it also counts how the atoms share the space.", "Our own script averages the atoms' charges, and gives any maximum of the density on a bond between two like atoms of a non-metal or metalloid to those atoms.", "Electrons between the atoms, as in an electride, count as an atom's unless the density has a maximum there."], "structure": {"cell": {"a": 10.093, "b": 3.946, "c": 6.466, "beta": 127.92}, "sites": [["Sc", "4i", 0.0726, 0, 0.3281], ["Ga", "4i", 0.3447, 0, 0.9058], ["Si", "4i", 0.3519, 0, 0.3113]], "relaxed_in": "r²SCAN", "starting_structure": "a calculated one from the Alexandria database"}, "values": {"mean_charges_e": {"Sc": 1.43, "Ga": -0.45, "Si": -0.98}, "mean_basin_volumes_Å3": {"Sc": 11.6, "Ga": 18.5, "Si": 20.6}}, "ground_state": {"method": "r²SCAN", "program": "our DFT code", "energy_above_hull_meV_per_atom": 47, "magnetic_order": "none"}, "run_times": {"this_property": ["Our DFT code, r²SCAN single point with Bader charges (6 atoms, 980 k-points): 25 s on 4 vCPUs (AMD EPYC)."]}}